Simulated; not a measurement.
{"formula": "Sc8CoZn3", "space_group": "P6_3mc", "property": "magnetic ground state among collinear orders", "method": {"name": "r²SCAN", "program": "dft", "known_error": "On metals of V to Ni other than oxides and halides in our tests, it told rightly whether a magnet has a net moment or is an antiferromagnet in 82 of 96, made strong magnets' net moments 14% too large on average, and gave moments to 13 of 22 that have no magnetic order. Its competing phases and elements may have used any of our builds. Put on one zero, their energies agreed within 0.13 meV per atom in nine of ten, but about one magnetic run in fifty ended in another state."}, "notes": ["r²SCAN puts the magnetic metals Cr, Fe and Co too low in energy beside many of their compounds, so one that has been made can seem unstable, most of all where that element is among its competing phases."], "values": {"magnetic_order": "none", "kind_of_order_is_decided_in_this_method": true, "net_moment_μB_per_formula_unit": 0.0}, "structure": {"cell": {"a": 9.336, "c": 6.368}, "sites": [["Sc", "2a", 0, 0, 0], ["Sc", "2b", "1/3", "2/3", 0.091], ["Sc", "6c", 0.1736, 0.8264, 0.7776], ["Sc", "6c", 0.4659, 0.5341, 0.4734], ["Co", "2b", "1/3", "2/3", 0.7042], ["Zn", "6c", 0.1647, 0.8353, 0.2278]], "relaxed_in": "r²SCAN", "starting_structure": "a guess, made by putting other elements into another crystal's structure, and relaxing or resizing it with learned potentials"}, "ground_state": {"method": "r²SCAN", "program": "dft", "energy_above_hull_meV_per_atom": 9}, "notes_on_the_results": {"notes": ["Weak moments appear on a coarse mesh of k-points, but not on the finest."]}}